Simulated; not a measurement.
{"formula": "RbCaF3", "space_group": "Pm-3m", "property": "relaxed structure and ground state", "method": {"name": "optB88-vdW", "program": "VASP 6.6.1", "in_general": "The crystal is relaxed with density functional theory in VASP, a plane-wave PAW code, using optB88-vdW, a nonlocal van der Waals functional, with spin. DFT starts from a learned potential's guess (PET-MAD or PET-OMat) where that lies near the starting structure, and from the starting structure too where the guess goes far. A few collinear magnetic orders are tried wherever a moment survives, and the relaxation keeps the starting symmetry unless such an order lowers it. All this is at 0 K, for perfectly ordered crystals, without zero-point energy, spin–orbit coupling or a Hubbard U. VASP gives the energies, forces and stresses, and our own optimiser moves the atoms and the cell, with the stress corrected for the finite cutoff."}, "structure": {"cell": {"a": 4.456}, "sites": [["Rb", "1a", 0, 0, 0], ["Ca", "1b", 0.5, 0.5, 0.5], ["F", "3c", 0, 0.5, 0.5]], "relaxed_in": "optB88-vdW", "starting_structure": "a measured one from the Crystallography Open Database", "before_relaxation": {"space_group": "Pm-3m", "cell": {"a": 4.445}, "sites": [["Rb", "1a", 0, 0, 0], ["Ca", "1b", 0.5, 0.5, 0.5], ["F", "3c", 0, 0.5, 0.5]]}}, "values": {"volume_Å3_per_atom": 17.7, "density_g_per_cm3": 3.43, "formation_energy_eV_per_atom": -3.706, "band_gap_eV": 6.61, "least_direct_gap_eV": 6.74, "magnetic_order": "none"}, "measured": ["Measured at an unlisted temperature: a = 4.445 Å (Journal of Physics C 14, 1713, 1981; COD 1530112). The relaxed volume is 0.7% larger."], "notes_on_the_results": {"notes": ["Relaxed RbCaF₃: space group Pm-3m, 5 atoms in the primitive cell, 17.70 Å³ per atom, 3.43 g/cm³", "Neighbours: Rb has 12 F at 3.15 Å [RbF₁₂ cuboctahedron]. Ca has 6 F at 2.23 Å [CaF₆ octahedron]. F has 2 Ca at 2.23 Å (180° apart) and 4 Rb at 3.15 Å. The shortest Rb–Ca distance is 3.86 Å.", "Formation energy: −3.706 eV per atom, from bcc Rb (space group Im-3m), fcc Ca (space group Fm-3m) and F₂ molecules.", "Magnetism: no moments survive from a start with parallel spins.", "Band gap (optB88-vdW): 6.61 eV, indirect, from R to Γ. The least direct gap is 6.74 eV, at Γ."]}, "run_times": {"this_calculation": ["VASP, optB88-vdW single point, 2 runs (5 atoms): 20 s (256 k-points) and 42 s (54 k-points, spin-polarised, light settings) on 16 vCPUs.", "The learned potential PET-OMat, finite-difference Hessian to precondition DFT's relaxation (5 atoms): 7 s on 4 vCPUs (AMD EPYC).", "VASP, optB88-vdW relaxation (5 atoms, 54 k-points, 3 steps): 29 s on 16 vCPUs (AMD EPYC).", "VASP, optB88-vdW single point with band energies (5 atoms, 5×5×5 k-mesh, bands at 67 k-points): 26 s on 16 vCPUs (AMD EPYC).", "Together these used 32 vCPU-minutes."]}}